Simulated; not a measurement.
{"series": "Mg in place of the Ga on the dangling bonds in a stack of Si₃N₄ on the polar faces of GaN", "what_changes": "the site", "about": "These values are gathered from the members' own records, and the series may have further members that aren't given here. A pair of members is compared in the methods that have both. The methods disagree on it if two put it in opposite orders, each by more than any stated margin, and it's otherwise too close to tell if one is within that margin. Signs are counted likewise. A percentage is null where the mean size is within the margin. Agreement between methods doesn't show that they're right.", "quantities": [{"quantity": "the energy that passivation takes up, in eV, with atoms exchanged with their elements and the Fermi level at mid-gap in GaN", "methods_and_checks": ["Plane-wave PAW DFT, with waves that fade out about a cutoff of 510 eV and end at 561, the one k-point (¼, ¼, ¼) and 0.01 eV of Gaussian smearing. The meta-GGA r²SCAN and the screened hybrid HSE06 each relaxed all the atoms, at a fixed lattice. The learned potential PET-MAD proposed the forms. Each defect is in its lowest held charge, and a group such as OH is whole unless a note says otherwise. A layer's band edges are calculated apart, in the same functional on a k-mesh, and lined up by the potential at its inner atoms. They are the bulk material's, and lack a thin layer's confinement, though a monolayer's are those of the lone sheet. A crystal's have r²SCAN's shift from spin–orbit coupling, which nothing else has, and a glass's lie in the tails of its bands. Against 10 measured activation energies of H₂'s reaction with dangling bonds and of the H's loss, with zero-point terms, HSE06 was 0.35 eV off on average (16% of their size). That missed our marks, but beat predicting no change between like cases. The others' mean misses were: HISS 0.36 eV (17%), r²SCAN 0.39 eV (18%). At the Si and Ge of a channel, its barriers counted from H₂ in the gas were on average 0.33 eV too low (21%), and its energies to free an H atom 0.48 eV too high (18%). Some of the measured barriers count from H₂ dissolved in the oxide, which could move that first error by 0.1 eV (6%) either way. Those are all in Si, SiGe, SiC or SiO₂, and no other material's, passivant's or step's energy was checked. r²SCAN's anharmonic X–H stretches were on average 2.6% from 12 measured ones, some of them on free surfaces. That failed our check, as it did no better between like cases than predicting no change. Against 10 measured levels of dangling bonds at Si and SiC under SiO₂, HSE06 was 0.58 eV off on average (28% of the gap). That failed our check, as it did no better between like cases than predicting no change. On Si its +1/0 levels were on average 0.31 eV too low (28%), and its 0/−1 levels 0.13 eV too high (12%). On SiC those of a C adatom over a second-layer C, which may not be the measured centre, were 2.01 eV too high (62%). On the hollow site, which was tried afterwards, its +1/0 level was 0.43 eV too low (13%), and its 0/−1 level 0.92 eV too high (28%). Against 46 measured levels of main-group defects in bulk crystals, placed in the middle of such stacks' channels, HSE06 gave a value for 43, and was 0.13 eV off on average (7% of the gap). That missed our marks, but beat predicting no change between like cases. Against 24 measured levels of transition metals placed likewise, HSE06 was 0.18 eV off on average (13% of the gap). That passed our check. Against 9 measured levels in insulators, which are less surely assigned, HSE06 gave a value for 7, and was 0.54 eV off on average (8% of the insulator's calculated gap), mostly too low. That missed our marks, but beat predicting no change between like cases. Against 36 measured valence offsets at insulators, HSE06 was 0.73 eV off on average (36% of their size), mostly too low. That missed our marks, but beat predicting no change between like cases. HSE06's isotropic hyperfine couplings were a median of 22% from 9 measured ones. That missed our marks, but beat predicting no change between like cases. For Si₃N₄ on the polar faces of GaN, the HSE06 barrier for holes from amorphous Si₃N₄ into GaN, at its (0001) face, is 0.10 eV (23%) over the median of 4 laboratories' measurements, which span 1.6 eV. For Si₃N₄ on the polar faces of GaN, the HSE06 barrier for holes from GaN into amorphous Si₃N₄, at its (000-1) face, is 0.51 eV (11% of the latter layer's calculated gap) under the median of 2 laboratories' measurements. At the nitride's K centre (a dangling bond on Si with three N behind it), HSE06 had the neutral's spin on that Si, as measured, at 6 of 6 sites, and the measured negative U at 2 of 6 sites (with no value at 1). The mean of its two levels was 1.22 eV too low (27% of the gap). This is no independent check. "], "members": [{"member": "a dangling bond on Ga, backed by three N, at H159, 0.6 Å into the GaN from interface 1, the Ga face, (0001), of GaN under Si₃N₄", "note": "At mid-gap HSE06 has the charge +1 when bare, and 0 with the passivant.", "HSE06": -0.65, "HISS": -0.77, "r²SCAN": -0.93}, {"member": "a dangling bond on Ga, backed by three N, at H160, 0.6 Å into the GaN from interface 1, the Ga face, (0001), of GaN under Si₃N₄", "note": "At mid-gap HSE06 has the charge +1 when bare, and 0 with the passivant. Bare: In HSE06's charge −1 every held start rebonded, so that the defect left the site at which it was made, or spread into the glass. A level to a charge that stayed includes that rearrangement, which needn't be undone when the carrier returns. With the passivant: In HSE06's charge −2 every held start rebonded, so that the defect left the site at which it was made, or spread into the glass. A level to a charge that stayed includes that rearrangement, which needn't be undone when the carrier returns.", "HSE06": -0.54, "HISS": -0.68, "r²SCAN": -0.81}], "agreement": {"margin": 0.05, "all methods": {"on_each_member's_sign": {"agree": 2, "disagree": 0}, "on_each_pair's_order": {"agree": 1, "disagree": 0}}, "HISS against HSE06": {"on_each_member's_sign": {"agree": 2, "disagree": 0}, "on_each_pair's_order": {"agree": 1, "disagree": 0}, "mean_difference": -0.13, "mean_absolute_difference_as_percent_of_the_mean_size": 21.8, "mean_absolute_difference_in_changes_between_members_as_percent_of_their_mean_size": 18.2}, "r²SCAN against HSE06": {"on_each_member's_sign": {"agree": 2, "disagree": 0}, "on_each_pair's_order": {"agree": 1, "disagree": 0}, "mean_difference": -0.275, "mean_absolute_difference_as_percent_of_the_mean_size": 46.2, "mean_absolute_difference_in_changes_between_members_as_percent_of_their_mean_size": 9.1}}}]}